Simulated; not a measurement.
{"series": "Ions by the loss of CO from Ir(CO)4X, in the gas", "what_changes": "the ligand X", "about": "These values are gathered from the members' own records, and the series may have further members that aren't given here. A pair of members is compared in the methods that have both. The methods disagree on it if two put it in opposite orders, each by more than any stated margin, and it's otherwise too close to tell if one is within that margin. Signs are counted likewise. A percentage is null where the mean size is within the margin. Agreement between methods doesn't show that they're right.", "quantities": [{"quantity": "the threshold at 0 K of dissociative ionisation, in eV", "methods_and_checks": ["A threshold is the least energy that an electron has to bring for the parts at rest, with no barrier or resonance calculated, and a negative one means that the step gives out energy. Single points in PySCF, in a triple-zeta basis with diffuse functions (quadruple zeta for CCSD(T)), on ωB97X-D3(BJ) structures, with a shared spin–orbit shift and, unless the value is vertical, zero-point energy. A member may never have been made. Each ion has the lowest form that any start reached. Other isomers weren't searched for, and may lie lower. The check that follows covers only the members that are marked as within it. On 16 measured thresholds of dissociative ionisation (of halomethanes, three hydrides and three carbonyls), ωB97M-V is off by a mean of 0.25 eV (2.1%), which passes the limit of 3% that was set beforehand, as do its trends."], "members": [{"member": "e⁻ + IrH(CO)4 → IrH(CO)3⁺ + CO + 2 e⁻ (X = H)", "note": "ωB97M-V lies 0.48 eV outside the other functionals' range for this value, so the main value is unsure. In smaller compounds of transition metals where it did so, CCSD(T) usually lay towards the others.", "ωB97M-V": 9.46, "PBE0-D3(BJ)": 9.94, "r²SCAN-D4": 10.19, "B2GP-PLYP-D3(BJ)": 10.01}, {"member": "e⁻ + IrMe(CO)4 → IrMe(CO)3⁺ + CO + 2 e⁻ (X = Me)", "note": "ωB97M-V lies 0.44 eV outside the other functionals' range for this value, so the main value is unsure. In smaller compounds of transition metals where it did so, CCSD(T) usually lay towards the others.", "ωB97M-V": 9.07, "PBE0-D3(BJ)": 9.51, "r²SCAN-D4": 9.76, "B2GP-PLYP-D3(BJ)": 9.64}, {"member": "e⁻ + Ir(SiH3)(CO)4 → Ir(SiH3)(CO)3⁺ + CO + 2 e⁻ (X = SiH3, silyl)", "note": "ωB97M-V lies 0.31 eV outside the other functionals' range for this value, so the main value is unsure. In smaller compounds of transition metals where it did so, CCSD(T) usually lay towards the others.", "ωB97M-V": 9.34, "PBE0-D3(BJ)": 9.65, "r²SCAN-D4": 9.76, "B2GP-PLYP-D3(BJ)": 9.69}], "agreement": {"margin": 0.05, "all methods": {"on_each_member's_sign": {"agree": 3, "disagree": 0}, "on_each_pair's_order": {"agree": 2, "disagree": 0, "too_close_to_tell": 1}}, "PBE0-D3(BJ) against ωB97M-V": {"on_each_member's_sign": {"agree": 3, "disagree": 0}, "on_each_pair's_order": {"agree": 3, "disagree": 0}, "mean_difference": 0.41, "mean_absolute_difference_as_percent_of_the_mean_size": 4.4, "mean_absolute_difference_in_changes_between_members_as_percent_of_their_mean_size": 43.6}, "r²SCAN-D4 against ωB97M-V": {"on_each_member's_sign": {"agree": 3, "disagree": 0}, "on_each_pair's_order": {"agree": 2, "disagree": 0, "too_close_to_tell": 1}, "mean_difference": 0.613, "mean_absolute_difference_as_percent_of_the_mean_size": 6.6, "mean_absolute_difference_in_changes_between_members_as_percent_of_their_mean_size": 79.5}, "B2GP-PLYP-D3(BJ) against ωB97M-V": {"on_each_member's_sign": {"agree": 3, "disagree": 0}, "on_each_pair's_order": {"agree": 2, "disagree": 0, "too_close_to_tell": 1}, "mean_difference": 0.49, "mean_absolute_difference_as_percent_of_the_mean_size": 5.3, "mean_absolute_difference_in_changes_between_members_as_percent_of_their_mean_size": 56.4}}}, {"quantity": "the threshold at 0 K of dissociative attachment, with the electron on what remains, in eV", "methods_and_checks": ["A threshold is the least energy that an electron has to bring for the parts at rest, with no barrier or resonance calculated, and a negative one means that the step gives out energy. Single points in PySCF, in a triple-zeta basis with diffuse functions (quadruple zeta for CCSD(T)), on ωB97X-D3(BJ) structures, with a shared spin–orbit shift and, unless the value is vertical, zero-point energy. A member may never have been made. Each ion has the lowest form that any start reached. Other isomers weren't searched for, and may lie lower. Thresholds of attachment aren't checked against measurements."], "members": [{"member": "e⁻ + IrH(CO)4 → IrH(CO)3⁻ + CO (X = H)", "ωB97M-V": -0.19, "PBE0-D3(BJ)": -0.17, "r²SCAN-D4": -0.21, "B2GP-PLYP-D3(BJ)": -0.12}, {"member": "e⁻ + IrMe(CO)4 → IrMe(CO)3⁻ + CO (X = Me)", "ωB97M-V": -0.35, "PBE0-D3(BJ)": -0.32, "r²SCAN-D4": -0.34, "B2GP-PLYP-D3(BJ)": -0.25}, {"member": "e⁻ + Ir(SiH3)(CO)4 → Ir(SiH3)(CO)3⁻ + CO (X = SiH3, silyl)", "ωB97M-V": -0.77, "PBE0-D3(BJ)": -0.73, "r²SCAN-D4": -0.84, "B2GP-PLYP-D3(BJ)": -0.74}], "agreement": {"margin": 0.05, "all methods": {"on_each_member's_sign": {"agree": 3, "disagree": 0}, "on_each_pair's_order": {"agree": 3, "disagree": 0}}, "PBE0-D3(BJ) against ωB97M-V": {"on_each_member's_sign": {"agree": 3, "disagree": 0}, "on_each_pair's_order": {"agree": 3, "disagree": 0}, "mean_difference": 0.03, "mean_absolute_difference_as_percent_of_the_mean_size": 6.9, "mean_absolute_difference_in_changes_between_members_as_percent_of_their_mean_size": 3.4}, "r²SCAN-D4 against ωB97M-V": {"on_each_member's_sign": {"agree": 3, "disagree": 0}, "on_each_pair's_order": {"agree": 3, "disagree": 0}, "mean_difference": -0.0267, "mean_absolute_difference_as_percent_of_the_mean_size": 7.6, "mean_absolute_difference_in_changes_between_members_as_percent_of_their_mean_size": 13.8}, "B2GP-PLYP-D3(BJ) against ωB97M-V": {"on_each_member's_sign": {"agree": 3, "disagree": 0}, "on_each_pair's_order": {"agree": 3, "disagree": 0}, "mean_difference": 0.0667, "mean_absolute_difference_as_percent_of_the_mean_size": 15.3, "mean_absolute_difference_in_changes_between_members_as_percent_of_their_mean_size": 12.1}}}]}